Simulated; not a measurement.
{"formula": "Ba2YGeS5", "space_group": "Cmc2_1", "property": "lattice thermal conductivity", "of": {"temperature_K": 300}, "method": {"name": "harmonic phonons by finite displacements in r²SCAN+rVV10", "program": "Our DFT code for the forces and phonopy 4.13 for the interpolation, with our own scripts for the force constants and sums", "known_error": "In our tests of r²SCAN, 11 of 136 crystals with a measured structure had an imaginary mode, and in 7 crystals whose lowest mode was at 20i to 73i cm⁻¹, VASP's lay within 9 cm⁻¹ of it."}, "notes": ["The electrons are smeared by 0.15 eV, which weakens any anomaly that comes from the Fermi surface.", "In a metal an imaginary mode can depend on the functional: in our test on a compound without moments, one of about 70i cm⁻¹ in r²SCAN was a real 75 in PBEsol.", "The k-points can move a metal's low modes far: in our tests a denser mesh raised one by half in one metal, and made a large imaginary one real in another.", "Wavevectors q are in the reciprocal axes of the conventional cell."], "caution": "Some of these results are doubtful; see the notes after them.", "values": {"conductivity_W_per_m_K": null}, "structure": {"cell": {"a": 4.294, "b": 17.641, "c": 12.523}, "sites": [["Ba", "4a", 0, 0.1187, 0], ["Ba", "4a", 0, 0.1277, 0.3574], ["Y", "4a", 0, 0.2023, 0.6596], ["Ge", "4a", 0, 0.4472, 0.2509], ["S", "4a", 0, 0.04, 0.6753], ["S", "4a", 0, 0.2997, 0.0229], ["S", "4a", 0, 0.319, 0.309], ["S", "4a", 0, 0.3495, 0.6774], ["S", "4a", 0, 0.4983, 0.9129]], "relaxed_in": "r²SCAN+rVV10", "starting_structure": "a calculated one from the Alexandria database"}, "ground_state": {"method": "r²SCAN+rVV10", "program": "our DFT code", "energy_above_hull_meV_per_atom": 71, "magnetic_order": "none"}, "notes_on_the_results": {"notes": ["No conductivity was calculated, since the Boltzmann equation needs every phonon to be real.", "The imaginary modes weren't calculated again with more k-points, although too few can make one where the bands are steep.", "There are imaginary modes at 2 of the 6 wavevectors that were calculated. The lowest calculated mode is 288i cm⁻¹ at q = (1/2, 1/2, 0). It has 97% of its kinetic energy on S, and moves the atoms mostly along a. S moves furthest. So the crystal, as calculated, would distort at 0 K."]}, "run_times": {"this_property": ["Our DFT code, r²SCAN+rVV10 single point, 145 runs: from 15 s (18 atoms, 128 k-points) to 2.8 min (36 atoms, 64 k-points) on 16 vCPUs, summing to 2.1 h.", "phonopy, phonon spectrum and thermal properties from given force constants (18 atoms): 2 s on 4 vCPUs (Intel Xeon).", "phonopy, phonon density of states from given force constants (18 atoms): 2 s on 4 vCPUs (Intel Xeon).", "Together these used 33 vCPU-hours."]}}